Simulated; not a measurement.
{"formula": "MnPt", "space_group": "P4/mmm", "property": "relaxed structure and ground state", "method": {"name": "HSEsol", "program": "dft", "in_general": "The crystal is relaxed with density functional theory in a plane-wave PAW code, using HSEsol, a hybrid of PBEsol with a quarter of exact exchange at short range, with spin. DFT starts from a learned potential's guess (PET-MAD or PET-OMat) where that lies near the starting structure, and from the starting structure too where the guess goes far. A few collinear magnetic orders are tried wherever a moment survives, and the relaxation keeps the starting symmetry unless such an order lowers it. All this is at 0 K, for perfectly ordered crystals, without zero-point energy, spin–orbit coupling, a Hubbard U or long-range dispersion forces. Here r²SCAN relaxes each crystal first and searches its magnetic orders. HSEsol then relaxes it again on a coarser k-mesh, and its energy is corrected to the usual mesh by the change that r²SCAN shows between the two. In HSE06, where we tested it, that leaves an error of about 2 meV per atom in an insulator, and up to 20 in a metal. Where both functionals give a crystal no moments and a gap of over 0.15 eV, and r²SCAN shows that the coarser mesh displaces its structure, that is corrected in the same way.", "caveats": ["In a magnetic alloy or element, HSEsol has several states of the d orbitals, and one of lower symmetry may lie below this one. In our tests in HSE06 one did in four of eight such metals, by 0.04 to 0.21 eV per atom. Opposed spins can themselves lower the symmetry and reach such a state, so the difference between the two orders may be off by as much.", "HSEsol keeps HSE06's screening length, which HSE06's authors chose partly by its agreement with 13 solids' measured band gaps."]}, "notes": ["In a magnetic alloy or element, HSEsol has several states of the d orbitals, and one of lower symmetry may lie below this one. In our tests in HSE06 one did in four of eight such metals, by 0.04 to 0.21 eV per atom. Opposed spins can themselves lower the symmetry and reach such a state, so the difference between the two orders may be off by as much.", "HSEsol began from r²SCAN's result, and ran on a coarser k-mesh. Its energy is corrected to the usual mesh by the change that r²SCAN shows between the two, which in a metal leaves it uncertain by 5 to 20 meV per atom."], "values": {"volume_Å3_per_atom": 14.63, "density_g_per_cm3": 14.19, "formation_energy_eV_per_atom": -0.873, "band_gap_eV": 0.0, "magnetic_order": "antiferromagnetic", "net_spin_moment_μB_per_formula_unit": 0.0, "largest_atomic_spin_moment_μB": 4.25}, "structure": {"cell": {"a": 2.842, "c": 3.624}, "sites": [["Mn", "1a", 0, 0, 0], ["Pt", "1d", 0.5, 0.5, 0.5]], "relaxed_in": "HSEsol", "starting_structure": "a measured one from the Crystallography Open Database", "before_relaxation": {"space_group": "P4/mmm", "cell": {"a": 2.83, "c": 3.66}, "sites": [["Mn", "1a", 0, 0, 0], ["Pt", "1d", 0.5, 0.5, 0.5]]}}, "measured": ["Measured at an unlisted temperature: a = 2.830 Å and c = 3.660 Å (Philosophical Magazine, Serie 8 10, 291, 1964; COD 1523307). The relaxed volume is 0.1% smaller."], "notes_on_the_results": {"notes": ["Relaxed MnPt: space group P4/mmm, 2 atoms in the primitive cell, 14.63 Å³ per atom, 14.19 g/cm³", "Neighbours: Mn has 8 Pt at 2.71 Å and 4 Mn at 2.84 Å [cuboctahedron]. Pt has 8 Mn at 2.71 Å and 4 Pt at 2.84 Å [cuboctahedron].", "Formation energy: −0.873 eV per atom, from antiferromagnetic δ-Mn (space group Im-3m, not its usual form) and fcc Pt (space group Fm-3m, ferromagnetic in the lowest state that our search found in HSEsol, unlike the real metal).", "Magnetism: antiferromagnetic, with no net moment. Spins are opposed in all of the Mn–Mn pairs at 2.84 Å and in none at 3.62 Å. The spins form alternating (110) layers, 2.0 Å apart. The moments within atomic spheres, whose radii are about 0.4 of each atom's shortest bond and so grow with it, are Mn ±4.25 μB. r²SCAN searched the magnetic orders from 14 collinear starts, and its best with opposed spins was then relaxed in HSEsol, as were parallel spins. In HSEsol it lies 173 meV per Mn below them, give or take 40 on these k-meshes. In r²SCAN itself, the best order with opposed spins lies 185 meV per Mn below parallel spins.", "r²SCAN had relaxed the crystal to 14.69 Å³ per atom.", "Band gap (HSEsol): none, so it is a metal."]}, "run_times": {"this_calculation": ["r²SCAN single point, 22 runs (spin-polarised): from 6 s (2 atoms, 288 k-points) to 34 s (8 atoms, 432 k-points, light settings) on 4 vCPUs, summing to 5.4 min.", "r²SCAN relaxation, 3 runs (spin-polarised): from 11 s (4 atoms, 640 k-points, 5 steps) to 32 s (2 atoms, 2,880 k-points, 6 steps) on 4 vCPUs (Intel Xeon), summing to 67 s.", "r²SCAN relaxation, 3 runs (spin-polarised): from 6 s (4 atoms, 640 k-points, 7 steps) to 15 s (4 atoms, 3,528 k-points, 5 steps) on 16 vCPUs (Intel Xeon), summing to 29 s.", "r²SCAN single point (2 atoms, 1,728 k-points, spin-polarised, light settings): 8 s on 4 vCPUs (Intel Xeon).", "HSEsol single point, 4 runs (spin-polarised): from 1.7 min to 3.7 min (both of those: 4 atoms, 864 k-points) on 16 vCPUs, summing to 10 min.", "HSEsol relaxation, 2 runs (spin-polarised, 5 steps): 6.9 min (2 atoms, 1,728 k-points) and 7.5 min (4 atoms, 864 k-points) on 16 vCPUs (AMD EPYC).", "Together these used 7.1 vCPU-hours."]}}